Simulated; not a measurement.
{"formula": "Ag2VSe4", "space_group": "P-42m", "property": "relaxed structure and formation energy", "method": {"name": "r²SCAN+rVV10", "program": "dft", "known_error": "On layered crystals in our tests, it missed measured formation enthalpies by 0.08 eV per atom and volumes by 1.9% on average. Its competing phases and elements may have used one too. Put on one zero, their energies agreed within 0.13 meV per atom in nine of ten, but about one magnetic run in fifty ended in another state."}, "notes": ["A learned potential took the relaxation's first steps, and DFT finished it. No distortion of lower symmetry was looked for, except any that an order of spins or orbitals brings, so the crystal may be unstable against one.", "The hull is built from a list of measured and predicted phases of these elements, in the same method. Most of those were relaxed by a learned potential and then loosely by DFT, which in a few left the potential's cell as it was.", "In our tests the cohesive energies of 22 transition metals missed by 0.4 eV per atom on average, and a compound carries its elements' errors in proportion.", "The states at the Fermi level are averaged over about 0.1 eV.", "The formation energy is relative to fcc Ag, bcc V and trigonal Se.", "Our list of phases has no other structure of this formula, so none was compared."], "structure": {"cell": {"a": 5.896, "c": 5.432}, "sites": [["Ag", "2e", 0.5, 0, 0], ["V", "1a", 0, 0, 0], ["Se", "4n", 0.2124, 0.2124, 0.2728]], "relaxed_in": "r²SCAN+rVV10", "before_relaxation": {"source": "a calculated one from the Alexandria database", "space_group": "P-42m", "cell": {"a": 5.996, "c": 5.664}, "sites": [["Ag", "2e", 0.5, 0, 0], ["V", "1a", 0, 0, 0], ["Se", "4n", 0.2097, 0.2097, 0.2649]]}}, "values": {"formation_energy_eV_per_atom": -0.311, "energy_above_hull_meV_per_atom": 119, "cohesive_energy_eV_per_atom": 3.47, "band_gap_eV": 0.0, "states_at_fermi_level_per_eV_per_atom": 0.52, "unenhanced_sommerfeld_coefficient_mJ_per_K2_per_mol_of_atoms": 1.21, "density_g_per_cm3": 5.12, "volume_Å3_per_atom": 26.98, "magnetic_order": "none", "dimensions_of_bonding": 2, "is_polar": false, "nearest_neighbours_Å": {"V–Se": 2.31, "Ag–Se": 2.58}, "neighbours": {"Ag": "4 Se at 2.58 Å and 2 V at 2.95 Å [AgSe₄ tetrahedron, angles 98 to 122°]", "V": "4 Se at 2.31 Å and 4 Ag at 2.95 Å [VSe₄ tetrahedron, angles 100 to 114°]", "Se": "1 V at 2.31 Å and 2 Ag at 2.58 Å"}, "lowest_mixture_of_other_formulas": [{"formula": "AgSe2", "space_group": "Pa-3", "share_of_atoms": 0.4, "formation_energy_eV_per_atom": -0.088, "structure_is_by_analogy": true}, {"formula": "V5Se8", "space_group": "C2/m", "share_of_atoms": 0.371, "formation_energy_eV_per_atom": -0.987, "structure_is_from": "the Materials Project"}, {"formula": "Ag2Se", "space_group": "P2_12_12_1", "share_of_atoms": 0.229, "formation_energy_eV_per_atom": -0.125, "structure_is_from": "the Materials Project"}], "energy_above_that_mixture_meV_per_atom": 119}, "notes_on_the_results": {"notes": ["Through its 4 Se, Ag shares edges with 2 V, and corners with 4 Ag (Ag–Se–Ag 108°). Through its 4 Se, V shares edges with 4 Ag.", "The strongest bonds, judged by their lengths, form layers, and the shortest contact between those is Se–Se at 3.52 Å.", "No lower state came from starting with parallel spins."]}, "run_times": {"relaxation_and_ground_state": ["The learned potential PET-OMat, first guess at the structure, which DFT may not use (7 atoms): 10 s on 4 vCPUs (AMD EPYC).", "r²SCAN+rVV10 single point, 4 runs (7 atoms): from 11 s (250 k-points, light settings) to 27 s (250 k-points, spin-polarised, light settings) on 4 vCPUs (AMD EPYC), summing to 76 s.", "r²SCAN+rVV10 relaxation, 2 runs (7 atoms): 13 s (200 k-points, 6 steps) and 17 s (432 k-points, 5 steps) on 16 vCPUs (AMD EPYC).", "r²SCAN+rVV10 single point with band energies (7 atoms, 250 k-points, bands at 115 k-points): 12 s on 16 vCPUs (AMD EPYC).", "Together these used 17 vCPU-minutes."]}}